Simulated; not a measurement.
{"formula": "Na", "space_group": "Im-3m", "property": "relaxed structure and ground state", "method": {"name": "PBE+D3", "program": "dft", "in_general": "The crystal is relaxed with density functional theory in a plane-wave PAW code, using PBE+D3, with spin. That is PBE, a GGA functional, with the D3(BJ) correction for dispersion forces. DFT starts from a learned potential's guess (PET-MAD or PET-OMat) where that lies near the starting structure, and from the starting structure too where the guess goes far. A few collinear magnetic orders are tried wherever a moment survives, and the relaxation keeps the starting symmetry unless such an order lowers it. All this is at 0 K, for perfectly ordered crystals, without zero-point energy, spin–orbit coupling or a Hubbard U."}, "structure": {"cell": {"a": 4.081}, "sites": [["Na", "2a", 0, 0, 0]], "relaxed_in": "PBE+D3", "starting_structure": "a measured one from the Crystallography Open Database", "before_relaxation": {"space_group": "Im-3m", "cell": {"a": 4.235}, "sites": [["Na", "2a", 0, 0, 0]]}}, "values": {"volume_Å3_per_atom": 33.98, "density_g_per_cm3": 1.12, "formation_energy_eV_per_atom": 0.0, "band_gap_eV": 0.0, "magnetic_order": "none"}, "measured": ["Measured at 78 K: a = 4.235 Å (Barrett, Acta Crystallographica, 1956; COD 9011002). The relaxed volume is 10.5% smaller."], "notes_on_the_results": {"notes": ["Relaxed Na: space group Im-3m, 1 atom in the primitive cell, 33.98 Å³ per atom, 1.12 g/cm³", "Neighbours: Na has 14 Na (8 at 3.53 and 6 at 4.08 Å).", "Formation energy: 0.000 eV per atom, from bcc Na (space group Im-3m).", "Magnetism: no moments survive from a start with parallel spins. The first, coarse run had moments, which died in the relaxation.", "Band gap (PBE+D3): none, so it is a metal. The density of states at the Fermi level, averaged over about 0.1 eV, is 0.45 per eV per atom."]}, "run_times": {"this_calculation": ["PBE+D3 single point (1 atom, 6×6×6 k-mesh, spin-polarised): 1 s on 4 vCPUs (AMD EPYC).", "PBE+D3 relaxation, 3 runs (1 atom): from 2 s (19×19×19 k-mesh, 2 steps) to 17 s (14×14×14 k-mesh, spin-polarised, 8 steps) on 4 vCPUs, summing to 26 s.", "PBE+D3 single point with band energies (1 atom, 11×11×11 k-mesh, bands at 232 k-points): 1 s on 4 vCPUs (AMD EPYC).", "s-dftd3, D3 dispersion energies at several volumes (1 atom): 1 s on 4 vCPUs (AMD EPYC).", "Together these used 1.9 vCPU-minutes."]}}